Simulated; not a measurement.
{"formula": "Ba2Nd2Fe4O11", "space_group": "Cmmm", "property": "effective masses", "method": {"name": "r²SCAN+U without spin–orbit coupling or phonons, as the bare bands' conductivity masses, averaged over each edge's carriers at 300 K", "program": "Our DFT code and BoltzTraP2 26.3.1", "known_error": "We have no test on magnets, whose masses depend strongly on the functional and the U."}, "notes": ["A carrier's mass is the harmonic mean over directions.", "The distance to the next band is the least at one k-point, among the states within 0.1 eV of the edge.", "Real 4f levels, which are left out, can lie within the gap, and then take the place of a band edge.", "The moments are held in their order, which a real crystal may have lost at 300 K. Another order, even of nearly the same energy, can halve or double a heavy mass.", "These masses can depend strongly on the U, and with the same U two codes differed by a quarter in one of our tests. Real carriers in such a crystal may hop as small polarons, which are left out.", "The remaining notes are on the crystal's structure and ground state.", "Nd is calculated as trivalent, with its 4f electrons held in the core, so their moment and levels are left out. Its PAW file is pslibrary's, regenerated with an added f projector that was set by agreement with VASP.", "In our tests on oxides, the gap in r²SCAN with a U missed measured ones by 0.5 eV on average, and was about as often too wide as too narrow.", "r²SCAN+U can choose the wrong magnetic order, or give one to a crystal that really has none."], "values": {"electron_mass_mₑ": 2.2, "electron_masses_by_direction_mₑ": {"along b": 1.6, "along a": 2.4, "along c": 2.7}, "electron_density_of_states_mass_mₑ": 2.0, "effective_density_of_conduction_states_at_300_K_per_cm3": 7.2e+19, "distance_to_the_next_conduction_band_of_its_spin_eV": 0.17, "hole_mass_mₑ": 2.3, "hole_masses_by_direction_mₑ": {"along c": 1.5, "along a": 1.7, "along b": 36}, "hole_density_of_states_mass_mₑ": 5.6, "effective_density_of_valence_states_at_300_K_per_cm3": 3.4e+20, "distance_to_the_next_valence_band_of_its_spin_eV": 0.0}, "structure": {"cell": {"a": 7.989, "b": 15.591, "c": 3.905}, "sites": [["Ba", "4e", 0.25, 0.25, 0], ["Nd", "4g", 0.27, 0, 0], ["Fe", "4j", 0, 0.125, 0.5], ["Fe", "4j", 0, 0.3761, 0.5], ["O", "2c", 0.5, 0, 0.5], ["O", "4i", 0, 0.0922, 0], ["O", "4i", 0, 0.3818, 0], ["O", "4j", 0, 0.2473, 0.5], ["O", "8q", 0.2411, 0.1055, 0.5]], "relaxed_in": "r²SCAN+U (U = 2.5 eV on Fe)", "starting_structure": "a measured one from the Crystallography Open Database"}, "ground_state": {"method": "r²SCAN+U", "program": "our DFT code", "energy_above_hull_meV_per_atom": 2, "magnetic_order_without_4f_moments": "antiferromagnetic"}, "notes_on_the_results": {"notes": ["The magnetic cell is twice as large as the crystal's primitive cell. That folds the bands, so the next band can be the same one, brought from another wavevector.", "The remaining notes are on the crystal's structure and ground state.", "The crystal's relaxation began in space group Pmna with 38 atoms in the primitive cell, and ended within 0.03 Å of the higher symmetry of space group Cmmm."]}, "run_times": {"this_property": ["Our DFT code, r²SCAN+U single point with band energies, 9 runs (38 atoms, 75 k-points, spin-polarised): from 33 s (bands at 1 k-point) to 3.2 min (bands at 245 k-points) on 16 vCPUs (AMD EPYC), summing to 17 min.", "BoltzTraP2, band interpolation and Boltzmann transport (38 atoms, 26 bands, 443 irreducible k-points): 25 s on 4 vCPUs (AMD EPYC).", "Together these used 4.7 vCPU-hours."]}}